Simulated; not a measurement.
{"formula": "Sn", "space_group": "P6/mmm", "property": "electric field gradients and quadrupole couplings", "method": {"name": "r²SCAN", "program": "dft", "known_error": "In our tests on 74 crystals, 83 quadrupole couplings of various elements lay typically 10% from the measured ones, and within 25% four times in five, though small ones can be far off."}, "notes": ["The gradients are for atoms at rest. Vzz is the tensor's principal value of largest size.", "Spin–orbit coupling is left out, which can move the gradients at and beside Sn. In our tests it moved some heavy elements' by next to nothing, and Bi's in Bi₂Se₃ by over half.", "The remaining notes are on the crystal's structure and ground state.", "r²SCAN puts grey tin, the reference for Sn, about 0.1 eV per atom too far below white tin, the metal (against the real difference in Mehl et al., arXiv:2010.07168). So a metal's formation energy can be about 0.1 eV too high for each Sn atom, as our fit to measured intermetallics also finds, with a wide scatter. That changes its energy above the hull only where elemental Sn is a competing phase."], "caution": "The crystal's structure or ground state is in some doubt; see the notes after the results.", "structure": {"cell": {"a": 3.241, "c": 3.025}, "sites": [["Sn", "1a", 0, 0, 0]], "relaxed_in": "r²SCAN", "starting_structure": "a calculated one from the Open Quantum Materials Database"}, "values": {"sites": {"Sn": {"Vzz_1e21_V_per_m2": -8.27, "asymmetry": 0.0, "Vzz_axis": "along c (towards a neighbouring Sn)"}}}, "ground_state": {"method": "r²SCAN", "program": "dft", "energy_above_hull_meV_per_atom": 136, "magnetic_order": "none"}, "notes_on_the_results": {"notes": ["By Löwdin's projections, Sn's p orbital along the axis of Vzz holds 0.85 electrons, and the two across it 0.78 each on average. These counts move charge from anions to cations, so they compare only between sites with like neighbours, and to about 0.03 electron. In our tests an imbalance of under 0.2 electron followed the gradient poorly.", "The remaining notes are on the crystal's structure and ground state.", "Another structure of this formula, a measured one (COD 9008568) in space group Fd-3m, lies 135 meV per atom below the crystal."]}, "run_times": {"this_property": ["r²SCAN single point with electric field gradients, 2 runs (1 atom): 6 s (16,875 k-points) and 11 s (42,772 k-points) on 4 vCPUs (AMD EPYC).", "r²SCAN single point (1 atom, 8,800 k-points): 5 s on 4 vCPUs (AMD EPYC).", "Together these used 88 vCPU-seconds."]}}